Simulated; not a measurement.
{"formula": "ZnIn2Se4", "space_group": "I-4", "property": "second-order optical susceptibility", "method": {"name": "r²SCAN perturbation theory to third order, for the electrons at low frequency with the ions held, on the structure from r²SCAN+rVV10", "program": "The DFT code, with our own scripts for the figures over directions", "known_error": "In our tests on CdTe, ZnGeP₂, GaAs and ZnO, whose gaps in r²SCAN are under 1.5 eV, the largest entries were 1.2, 1.2, 1.35 and 3.2 times those measured with infrared light (ZnO's by Zu et al., arXiv:2304.14532), and a smaller entry was far rougher."}, "notes": ["The response has local fields but no excitons, and keeps r²SCAN's own gap, which is about 1.5 eV on its k-mesh, though a mesh can miss the band edges.", "d is half of χ⁽²⁾, in Voigt's notation with x, y and z along a, b and c. Symmetry, and Kleinman's at low frequency, gives the entries that aren't listed, and all change sign in the inverted crystal.", "A powder's d is Kurtz and Perry's root mean square over orientations, which ignores phase matching. The largest d is a size, without its sign.", "A direction in square brackets is a lattice vector's.", "The remaining notes are on the crystal's structure and ground state.", "The gap in r²SCAN+rVV10 is typically 20 to 30% too narrow, by our tests."], "structure": {"cell": {"a": 5.702, "c": 11.535}, "sites": [["Zn", "2a", 0, 0, 0], ["In", "2b", 0, 0, 0.5], ["In", "2c", 0, 0.5, 0.25], ["Se", "8g", 0.2153, 0.2635, 0.8685]], "relaxed_in": "r²SCAN+rVV10", "starting_structure": "a measured one from the Crystallography Open Database"}, "values": {"powder_d_pm_per_V": 33.4, "largest_d_with_pump_and_harmonic_polarised_alike_pm_per_V": 45.6, "light_polarised_for_that_d": "along [221]", "d_pm_per_V": {"d14": -39.5, "d31": -0.21}, "refractive_indices_for_light_polarised": {"across c": 2.624, "along c": 2.615}, "miller_ratio_pm_per_V": 0.165}, "ground_state": {"method": "r²SCAN+rVV10", "program": "dft", "energy_above_hull_meV_per_atom": 0, "magnetic_order": "none"}, "notes_on_the_results": {"notes": ["Miller's ratio is the powder's d over the cube of the mean linear susceptibility. The run bounds its own numerical error at 0.04 pm/V in an entry of d."]}, "run_times": {"this_property": ["r²SCAN DFPT Raman tensors and χ⁽²⁾ with their ground state (7 atoms, 4×4×4 k-mesh, 9×9×9 k-mesh for the density and further k-points of its own for the field's response): 4.8 min on 16 vCPUs (AMD EPYC)."]}}